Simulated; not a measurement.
{"material": "amorphous SiO₂/largely crystalline HfO₂ with an oxide layer of 75% Al and 25% Sn", "family": "dipole layers between amorphous silica and largely crystalline hafnia", "design": {"dopant": "Sn", "codopant": "Al", "share": 75}, "added_cations_1e14_per_cm2": {"Al": 5.44, "Sn": 1.81}, "method": "Learned potentials made this structure. NEP89 quenched the two films, and PET-MAD relaxed them, and then, with every mass set to 25 u, melted the middle of the stack at 5000 K, held it at 3200 K for 4.5 ps, cooled it to 1400 K in 9 ps and then to 100 K, and relaxed it. r²SCAN at 500 eV (PAW, Γ point, dipole correction) then relaxed it for up to 12 steps, towards 0.12 eV/Å. Atoms tagged 0 stayed where the potentials put them, and those tagged 2 moved as one body. The undoped stacks' and crystalline oxides' values were calculated beforehand in the DFT code, with the same PAW files. A threshold shift is the vacuum step of a blank, which is the same stack with a layer of HfO₂, less this stack's.", "check_against_measurements": "This method missed its check: for six elements, differences between mean shifts were 0.32 V off, where 0.25 was allowed and predicting no change gives 0.44. That supports a large change's direction, and not its size. The other quantities are unchecked. Measured with Al alone, in other stacks: +40 mV for each 10¹⁴/cm² (Suarez-Segovia et al., IEEE Electron Device Letters), and +0.12 V for 0.56 nm of its oxide (Zheng et al., IEEE Transactions on Electron Devices, 2022). No measured shift was compared for Sn.", "limits": "There is no silicon channel, gate metal or fixed charge, and the layer was put at the interface by hand. The potentials have no explicit long-range electrostatics. PET-MAD's energies favour large dipoles more than r²SCAN's do, so it probably exaggerates differences between layers. The slab's free faces can set its gap. The melt's height is fixed by an assumed volume for each oxide, which the added thickness mostly repeats.", "note": "This is one small glass. Its step scatters from glass to glass by 0.6 to 1.2 V, depending on the layer, so only the mean of many is a prediction. A state's shares are as the DFT code divides it among the atoms, and another division would give other shares.", "zero_of_the_shifts": "The blank only adds HfO₂ to HfO₂, which should shift nothing, yet its vacuum step lies 0.26 ± 0.05 V from that of the stack with no layer, for an unknown cause. So the zero of these shifts is unsure by about that much, and those from the blank were mostly more negative than the measured ones. This layer's mean shift is negative from the blank and positive from the stack with no layer, so the calculation doesn't show which way it moves a threshold.", "threshold_shift_of_all_cells_V": {"mean": -0.05, "standard_error": 0.076, "cells": 117, "mean_from_the_stack_with_no_layer": 0.253}, "r2SCAN": {"vacuum_step_hafnia_less_silica_eV": -1.487, "slab_gap_eV": 1.762, "highest_filled_state_shares": {"O": 0.96, "Si": 0.0, "Hf": 0.03, "Al": 0.0, "Sn": 0.01}, "lowest_empty_state_shares": {"O": 0.57, "Si": 0.02, "Hf": 0.01, "Al": 0.02, "Sn": 0.38}, "threshold_shift_V": 0.148, "largest_force_left_eV_per_angstrom": 0.575, "dopants": {"Al": {"effective_coordination_number": 4.21, "oxygen_bond_angstrom": 1.803, "share_of_its_oxygens_on_Si": 0.48, "share_of_its_oxygens_on_Hf": 0.57}, "Sn": {"effective_coordination_number": 4.55, "oxygen_bond_angstrom": 2.036, "share_of_its_oxygens_on_Si": 0.22, "share_of_its_oxygens_on_Hf": 0.67}}, "Si_O_Si_bridges": 42, "oxygens_on_one_Si": 12, "O_O_bonds": 0}, "structure_from_the_learned_potentials": {"cell_angstrom": [10.5, 10.5, 29.0], "elements": "O Si O O O O Si O O O Si O O O Si O O Si O Si O Si O O O Si O Si Si O Si Si O O O O Si O O O O O Si O O O O O Si Si Si Si O O O O O O O O Si O O Si Si Si O O Si O Si O Hf O O O Hf Hf Hf O O O Hf Hf O O O Hf Hf O O Hf O O O O Hf O O Hf Hf Hf O O O O O O Hf O Hf O O O O O Hf O Hf Hf O Hf O Hf O O O O O O Hf O Hf O O O O O Hf Hf O O O O O Al O O Sn Al Al O O O Al O Al O O O Sn O O Al O", "tags": "101011110110010110111010100010111101110000100001001010100100000101101100222222211122122112121111122112221122211121212121212121212211221212111211111111111111111111111", "positions_angstrom": [[5.452, 1.671, 13.494], [9.276, 6.598, 8.949], [1.224, 0.843, 13.216], [2.996, 5.014, 5.232], [6.866, 2.469, 11.292], [8.265, 8.326, 11.757], [8.328, 4.164, 14.791], [10.128, 10.139, 11.429], [1.563, 6.036, 6.963], [8.545, 6.192, 10.307], [0.875, 0.663, 11.633], [9.256, 2.443, 7.517], [2.486, 1.594, 8.957], [8.434, 10.359, 13.416], [8.118, 1.306, 7.406], [7.398, 10.482, 10.944], [2.326, 3.783, 11.12], [5.619, 5.34, 8.503], [3.488, 9.821, 13.597], [3.405, 0.602, 9.943], [7.295, 3.69, 13.61], [3.418, 9.474, 7.486], [1.36, 5.646, 13.182], [8.483, 7.932, 8.431], [0.618, 6.94, 15.837], [4.455, 5.193, 5.935], [5.246, 6.572, 5.573], [1.819, 4.564, 6.3], [4.492, 8.888, 14.557], [4.248, 5.209, 7.593], [2.333, 0.256, 14.23], [0.875, 3.475, 10.475], [6.818, 0.704, 15.603], [9.821, 4.149, 14.06], [0.328, 7.123, 8.896], [6.633, 6.249, 12.124], [8.562, 9.894, 11.897], [10.371, 4.442, 11.346], [0.644, 3.569, 8.804], [4.739, 2.2, 7.649], [10.146, 8.079, 6.522], [4.772, 8.794, 6.911], [8.122, 6.757, 11.763], [6.522, 4.073, 7.984], [7.016, 1.912, 6.372], [3.622, 9.763, 9.089], [6.17, 6.789, 8.031], [4.937, 1.065, 10.289], [5.922, 2.996, 6.893], [5.887, 7.631, 6.658], [6.596, 1.215, 10.301], [8.675, 8.676, 7.005], [2.352, 0.223, 11.096], [8.685, 10.321, 7.054], [0.386, 1.984, 10.876], [0.257, 4.085, 6.197], [2.465, 3.141, 6.821], [8.011, 5.644, 15.378], [2.119, 8.528, 7.34], [7.323, 1.287, 8.82], [10.026, 3.853, 7.65], [3.101, 0.407, 6.753], [5.366, 3.873, 5.633], [5.269, 5.501, 11.666], [0.922, 7.451, 7.402], [6.198, 2.864, 12.754], [5.079, 4.002, 12.318], [9.201, 5.213, 8.05], [10.353, 5.081, 12.849], [5.378, 5.318, 10.055], [3.167, 1.871, 7.501], [7.318, 8.254, 6.168], [9.68, 2.311, 22.238], [8.325, 9.315, 23.699], [3.074, 5.811, 23.708], [8.324, 5.81, 23.7], [9.692, 5.81, 22.231], [7.023, 4.058, 23.337], [9.692, 9.312, 22.23], [9.387, 5.891, 20.149], [4.057, 2.218, 20.219], [9.413, 9.339, 19.952], [1.778, 7.561, 23.338], [7.03, 7.562, 23.33], [3.984, 3.958, 18.167], [8.266, 0.575, 21.748], [5.875, 2.313, 23.766], [10.461, 2.234, 18.333], [8.059, 7.472, 19.571], [3.016, 4.053, 21.757], [6.219, 0.559, 18.185], [1.77, 0.563, 23.345], [9.508, 2.175, 20.128], [4.273, 9.452, 20.049], [6.0, 8.861, 13.997], [1.486, 10.061, 15.473], [5.184, 9.318, 18.124], [0.622, 2.311, 23.768], [5.545, 4.059, 21.953], [6.921, 2.278, 17.154], [2.865, 3.949, 19.736], [4.44, 5.811, 22.236], [0.296, 4.059, 21.955], [5.884, 5.816, 23.758], [8.794, 1.125, 17.872], [7.104, 2.498, 19.405], [3.029, 7.563, 21.754], [5.544, 0.565, 21.954], [4.428, 2.312, 22.245], [1.704, 2.307, 16.942], [2.798, 0.606, 19.725], [1.635, 5.594, 19.37], [5.886, 9.31, 23.76], [0.962, 7.78, 18.427], [5.555, 7.563, 21.942], [6.894, 9.114, 19.46], [7.023, 0.564, 23.337], [6.788, 5.956, 19.684], [4.44, 9.313, 22.238], [2.42, 6.069, 15.151], [3.066, 2.314, 23.726], [2.656, 7.446, 19.661], [8.267, 4.052, 21.749], [8.024, 4.301, 19.481], [0.633, 5.815, 23.762], [1.75, 9.345, 20.193], [3.074, 9.314, 23.71], [1.585, 2.367, 19.619], [0.296, 0.566, 21.954], [3.015, 0.575, 21.759], [5.181, 5.738, 18.027], [4.107, 5.777, 20.085], [1.772, 4.058, 23.344], [8.317, 2.313, 23.717], [0.875, 0.245, 18.156], [0.307, 7.562, 21.945], [6.736, 4.36, 17.784], [8.28, 7.563, 21.744], [7.817, 0.577, 19.541], [0.298, 5.939, 17.78], [3.934, 7.562, 18.176], [0.632, 9.308, 23.761], [2.971, 4.197, 14.316], [4.172, 5.45, 16.241], [1.686, 4.914, 16.697], [7.814, 7.071, 16.356], [8.312, 3.049, 15.942], [3.461, 0.153, 17.898], [10.351, 8.439, 14.606], [7.362, 9.806, 14.68], [2.869, 4.666, 12.558], [9.259, 6.282, 12.81], [8.387, 8.548, 15.509], [6.334, 7.437, 17.308], [0.421, 9.311, 19.056], [8.928, 6.963, 17.77], [2.122, 0.573, 16.802], [3.192, 1.331, 15.133], [3.59, 7.587, 14.78], [3.857, 6.083, 12.126], [3.3, 3.49, 16.26], [4.69, 9.784, 15.933], [9.71, 4.14, 18.188], [5.098, 1.082, 15.141], [5.098, 2.513, 16.232]]}, "structure_after_r2SCAN": {"cell_angstrom": [10.5, 10.5, 29.0], "elements": "O Si O O O O Si O O O Si O O O Si O O Si O Si O Si O O O Si O Si Si O Si Si O O O O Si O O O O O Si O O O O O Si Si Si Si O O O O O O O O Si O O Si Si Si O O Si O Si O Hf O O O Hf Hf Hf O O O Hf Hf O O O Hf Hf O O Hf O O O O Hf O O Hf Hf Hf O O O O O O Hf O Hf O O O O O Hf O Hf Hf O Hf O Hf O O O O O O Hf O Hf O O O O O Hf Hf O O O O O Al O O Sn Al Al O O O Al O Al O O O Sn O O Al O", "tags": "101011110110010110111010100010111101110000100001001010100100000101101100222222211122122112121111122112221122211121212121212121212211221212111211111111111111111111111", "positions_angstrom": [[5.231, 1.696, 13.299], [9.276, 6.598, 8.949], [1.102, 0.887, 13.076], [2.996, 5.014, 5.232], [6.69, 2.691, 11.169], [8.07, 8.392, 11.433], [8.19, 4.196, 14.668], [10.187, 10.042, 11.308], [1.563, 6.036, 6.963], [8.463, 6.158, 10.255], [0.853, 0.687, 11.477], [9.256, 2.443, 7.517], [2.486, 1.594, 8.957], [8.746, 9.877, 13.46], [8.118, 1.306, 7.406], [7.513, 10.836, 11.242], [2.252, 3.744, 11.111], [5.619, 5.34, 8.503], [3.348, 9.743, 13.4], [3.431, 0.609, 9.915], [7.086, 3.696, 13.572], [3.418, 9.474, 7.486], [1.289, 5.67, 13.073], [8.483, 7.932, 8.431], [0.469, 7.259, 15.182], [4.455, 5.193, 5.935], [5.246, 6.572, 5.573], [1.819, 4.564, 6.3], [4.419, 8.856, 14.35], [4.248, 5.209, 7.593], [2.233, 0.224, 14.001], [0.807, 3.496, 10.447], [6.778, 0.755, 15.278], [9.638, 4.223, 13.864], [0.328, 7.123, 8.896], [6.552, 6.31, 12.097], [8.642, 9.825, 11.767], [10.292, 4.501, 11.26], [0.644, 3.569, 8.804], [4.739, 2.2, 7.649], [10.146, 8.079, 6.522], [4.772, 8.794, 6.911], [8.022, 6.808, 11.653], [6.522, 4.073, 7.984], [7.016, 1.912, 6.372], [3.622, 9.763, 9.089], [6.17, 6.789, 8.031], [4.973, 1.016, 10.289], [5.922, 2.996, 6.893], [5.887, 7.631, 6.658], [6.598, 1.327, 10.302], [8.675, 8.676, 7.005], [2.35, 0.261, 11.057], [8.685, 10.321, 7.054], [0.262, 1.994, 10.797], [0.257, 4.085, 6.197], [2.465, 3.141, 6.821], [7.864, 5.685, 15.218], [2.119, 8.528, 7.34], [7.323, 1.287, 8.82], [10.026, 3.853, 7.65], [3.101, 0.407, 6.753], [5.366, 3.873, 5.633], [5.163, 5.602, 11.628], [0.922, 7.451, 7.402], [5.998, 2.944, 12.653], [4.882, 4.116, 12.316], [9.201, 5.213, 8.05], [10.262, 5.2, 12.734], [5.334, 5.328, 10.05], [3.167, 1.871, 7.501], [7.318, 8.254, 6.168], [9.608, 2.246, 22.073], [8.253, 9.25, 23.533], [3.003, 5.746, 23.543], [8.253, 5.746, 23.535], [9.621, 5.745, 22.066], [6.952, 3.993, 23.172], [9.621, 9.247, 22.064], [9.33, 5.848, 19.923], [4.001, 2.18, 20.035], [9.328, 9.275, 19.744], [1.706, 7.496, 23.173], [6.958, 7.496, 23.164], [3.837, 3.934, 18.009], [8.195, 0.51, 21.583], [5.803, 2.248, 23.601], [10.31, 2.124, 18.16], [7.955, 7.49, 19.472], [2.945, 3.988, 21.592], [6.112, 0.525, 17.953], [1.698, 0.498, 23.18], [9.455, 1.936, 19.946], [4.203, 9.42, 19.863], [5.926, 8.843, 13.731], [1.202, 10.055, 15.175], [5.098, 9.284, 17.942], [0.551, 2.246, 23.602], [5.474, 3.994, 21.788], [6.825, 2.29, 17.007], [2.752, 3.846, 19.598], [4.369, 5.746, 22.07], [0.225, 3.994, 21.79], [5.813, 5.751, 23.593], [8.634, 1.07, 17.65], [7.016, 2.453, 19.24], [2.957, 7.498, 21.589], [5.473, 0.5, 21.788], [4.357, 2.248, 22.08], [1.59, 2.365, 16.728], [2.818, 0.56, 19.567], [1.519, 5.535, 19.41], [5.814, 9.245, 23.594], [0.847, 7.712, 18.238], [5.484, 7.498, 21.776], [6.784, 9.085, 19.276], [6.952, 0.499, 23.172], [6.678, 5.972, 19.54], [4.368, 9.248, 22.072], [2.261, 6.123, 15.015], [2.994, 2.249, 23.561], [2.552, 7.43, 19.516], [8.196, 3.987, 21.584], [7.829, 4.28, 19.376], [0.562, 5.75, 23.597], [1.654, 9.347, 19.942], [3.002, 9.249, 23.544], [1.516, 2.247, 19.374], [0.225, 0.5, 21.789], [2.944, 0.51, 21.594], [5.018, 5.731, 17.929], [4.025, 5.722, 19.885], [1.7, 3.993, 23.179], [8.245, 2.248, 23.552], [0.647, 0.152, 17.759], [0.236, 7.497, 21.78], [6.577, 4.339, 17.658], [8.208, 7.498, 21.579], [7.73, 0.526, 19.378], [0.072, 5.812, 18.018], [3.808, 7.545, 18.024], [0.561, 9.244, 23.596], [2.798, 4.197, 14.237], [3.973, 5.454, 16.133], [1.333, 5.208, 16.588], [7.674, 7.009, 16.287], [8.248, 3.088, 15.827], [3.307, 0.078, 17.671], [10.054, 8.877, 14.783], [7.185, 9.748, 14.561], [2.826, 4.691, 12.475], [9.233, 6.486, 12.688], [8.215, 8.621, 15.561], [6.178, 7.426, 17.125], [0.328, 9.282, 18.822], [8.811, 6.936, 17.648], [1.999, 0.618, 16.609], [3.039, 1.183, 15.026], [3.55, 7.568, 14.656], [3.737, 6.185, 12.037], [3.208, 3.525, 16.122], [4.697, 9.788, 15.685], [9.51, 4.003, 18.133], [5.016, 1.085, 14.96], [4.974, 2.483, 16.058]]}, "run_times": ["melt and quench of 2 cells with the learned potential PET-MAD, 64 runs (165 atoms): 2,051 to 6,573 s each on 4 vCPUs (AMD EPYC, Intel Xeon).", "r²SCAN relaxation, 127 runs (165 atoms): 98 to 1,062 s each on 16 vCPUs (AMD EPYC, Intel Xeon).", "HSE06 single point, 3 runs (165 atoms): 389 to 684 s each on 16 vCPUs (AMD EPYC)."]}